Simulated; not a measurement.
{"formula": "C7H7N3OS", "space_group": "P-1", "property": "refractive index and optical absorption", "method": {"name": "r²SCAN+rVV10 by independent particles, moved to HSE06's gap, without excitons, local fields, phonons or spin–orbit coupling", "program": "dft", "known_error": "In our tests on three crystals of molecules or rare-gas atoms the refractive index was 6 to 9% too high, partly because their relaxed cells are denser than the measured ones."}, "notes": ["Local fields, which are strong in a molecule or a molecular ion, would lower the index most along its bonds, and can halve the birefringence, though they hardly changed a carbonate's.", "The onsets rest on HSE06's gap, which is too narrow in such crystals, and leave out excitons, which lower a real edge and so take back much of that error, or reverse it. In our two tests, that gap lay 0.3 and 0.4 eV above the measured edge of absorption.", "The remaining notes are on the crystal's structure and ground state.", "In a crystal of molecules, the gap in r²SCAN+rVV10 was typically 35 to 45% narrower than by G₀W₀ in our tests."], "structure": {"cell": {"a": 6.873, "b": 6.963, "c": 8.825, "alpha": 69.73, "beta": 74.73, "gamma": 86.01}, "sites": [["C", "2i", 0.0652, 0.3581, 0.2774], ["C", "2i", 0.0683, 0.765, 0.4169], ["C", "2i", 0.0865, 0.253, 0.441], ["C", "2i", 0.1576, 0.0627, 0.7101], ["C", "2i", 0.2333, 0.3764, 0.1267], ["C", "2i", 0.2558, 0.6669, 0.4378], ["C", "2i", 0.2553, 0.9453, 0.8444], ["H", "2i", 0.1445, 0.897, 0.965], ["H", "2i", 0.1827, 0.4474, 0.0132], ["H", "2i", 0.2911, 0.2251, 0.1294], ["H", "2i", 0.3279, 0.8103, 0.8205], ["H", "2i", 0.3562, 0.4692, 0.1255], ["H", "2i", 0.3827, 0.4918, 0.628], ["H", "2i", 0.372, 0.0408, 0.8491], ["O", "2i", 0.4068, 0.6617, 0.3249], ["N", "2i", 0.0269, 0.8729, 0.2677], ["N", "2i", 0.1064, 0.5559, 0.7412], ["N", "2i", 0.2549, 0.5707, 0.6033], ["S", "2i", 0.2943, 0.1323, 0.4992]], "relaxed_in": "r²SCAN+rVV10", "starting_structure": "a measured one from the Crystallography Open Database"}, "values": {"refractive_index_at_long_wavelengths": 1.85, "electronic_permittivity": 3.41, "refractive_index_at_589_nm": 1.91, "refractive_index_at_589_nm_by_polarisation": {"at 22° from b": 1.55, "nearly perpendicular to the ab plane": 2.01, "at 26° from a": 2.12}, "birefringence_at_long_wavelengths": 0.498, "birefringence_at_589_nm": 0.57, "abbe_number": 17, "onset_of_direct_absorption_at_1_per_μm_eV": 3.76, "onset_above_band_gap_eV": 0.04, "onset_of_direct_absorption_at_10_per_μm_eV": 3.97, "direct_absorption_at_589_nm_per_μm": 0, "efficiency_of_an_ideal_solar_cell_0.5_μm_thick_by_direct_absorption_percent": 0.4}, "ground_state": {"method": "r²SCAN+rVV10", "program": "dft", "energy_above_hull_meV_per_atom": 211, "magnetic_order": "none"}, "notes_on_the_results": {"notes": ["Every transition is moved up by 0.77 eV, which makes the least direct gap 3.72 eV, as in HSE06. That is also its band gap.", "The transition across r²SCAN+rVV10's least direct gap, at Γ, is forbidden or nearly so: its Kane energy 2|p|²/m is under 0.01 eV. The first transition at that point whose mean Kane energy is 1 eV or more lies 0.32 eV higher.", "Some polarisation reaches 1 per μm at 3.74 eV, and at 4.13 eV all of them do, a spread of 0.40 eV. The first polarisation lies at 51° from a and the last at 38° from a, 89° apart.", "Up to 11 eV, the mean ε₂, smoothed by 0.1 eV, has 6 peaks, of which the lowest in energy and the most prominent are 3.3 at 4.1 eV, 4.1 at 5.2 eV, 3.9 at 6.0 eV and 2.6 at 7.9 eV."]}, "run_times": {"this_property": ["HSE06 single point with band energies (38 atoms, 36 k-points, bands at 7 k-points): 24 s on 32 vCPUs (AMD EPYC).", "r²SCAN+rVV10 single point with independent-particle optics (38 atoms, 48 k-points, 155 bands, k·p interpolation between the k-points): 30 s on 16 vCPUs (AMD EPYC).", "r²SCAN+rVV10 single point with independent-particle optics (38 atoms, 48 k-points, 1 k-point for the optics, 54 empty bands): 15 s on 16 vCPUs (AMD EPYC).", "Together these used 25 vCPU-minutes."]}}